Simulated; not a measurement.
{"formula": "BiFeO3", "space_group": "C2/c", "property": "relaxed structure and formation energy", "method": {"name": "r²SCAN+U (U = 2.5 eV on Fe)", "program": "dft", "known_error": "On oxides and halides with a U in our tests, it missed measured formation enthalpies by 0.03 eV per atom and volumes by 1% on average. Its competing phases and elements may have used any of our builds. Put on one zero, their energies agreed within 0.13 meV per atom in nine of ten, but about one magnetic run in fifty ended in another state."}, "notes": ["A learned potential took the relaxation's first steps, and DFT finished it. No distortion of lower symmetry was looked for, except any that an order of spins or orbitals brings, so the crystal may be unstable against one.", "The values with spin–orbit coupling rest on a further run, with no atom moved and the spins started along c. All the others leave it out. In our tests on four compounds of Pb, formation energies lay 0.12 eV per atom below measured enthalpies on average without the coupling, and 0.03 below with it.", "The hull is built from a list of measured and predicted phases of these elements, in the same method. Most of those were relaxed by a learned potential and then loosely by DFT, which in a few left the potential's cell as it was.", "The energies of the metals with a U, and of O₂, F₂ and Cl₂, each have a shift that is fitted to measured formation enthalpies.", "A label such as Fe1 counts that element's sites, in the structure's order.", "The formation energy is relative to rhombohedral Bi, Fe's fitted energy and O₂'s fitted energy.", "In our tests on oxides, the gap in r²SCAN with a U missed measured ones by 0.5 eV on average, and was about as often too wide as too narrow.", "With spin–orbit coupling a gap in r²SCAN+U is usually too narrow, so it needn't be nearer the real one than the gap without.", "r²SCAN+U can choose the wrong magnetic order, or give one to a crystal that really has none."], "values": {"formation_energy_eV_per_atom": -1.523, "energy_above_hull_meV_per_atom": 14, "band_gap_eV": 2.54, "gap_is_direct": false, "least_direct_gap_eV": 2.64, "density_g_per_cm3": 8.36, "volume_Å3_per_atom": 12.43, "magnetic_order": "ferrimagnetic", "kind_of_order_is_decided_in_this_method": true, "net_moment_μB_per_formula_unit": 0.0, "formation_energy_with_spin_orbit_eV_per_atom": -1.432, "band_gap_with_spin_orbit_eV": 2.35, "dimensions_of_bonding": 3, "is_polar": false, "nearest_neighbours_Å": {"Fe–O": 1.98, "Bi–O": 2.21}, "neighbours": {"Bi": "7 O (4 at 2.21 to 2.47 and 3 at 2.77 to 2.93 Å) [1 more O at 3.05 Å]", "Fe1": "6 O (2 at 1.99, 2 at 2.04 and 2 at 2.07 Å) [FeO₆ octahedron, angles 82 to 98°]", "Fe2": "6 O (2 at 1.98, 2 at 2.03 and 2 at 2.10 Å) [FeO₆ octahedron, angles 80 to 103°]", "O1": "2 Fe at 2.03 and 2.04 Å (149° apart) and 2 Bi at 2.25 and 2.47 Å", "O2": "2 Fe at 1.99 and 2.10 Å and 3 Bi (1 at 2.21, 1 at 2.77 and 1 at 2.93 Å)", "O3": "2 Fe at 1.98 and 2.07 Å and 2 Bi at 2.23 and 2.92 Å"}, "shortest_distances_of_other_pairs_Å": {"Bi–Fe": 3.19, "Bi–Bi": 3.74, "Fe–Fe": 3.92}, "lowest_mixture_of_other_formulas": [{"formula": "Bi2O3", "space_group": "P2_1/c", "share_of_atoms": 0.5, "formation_energy_eV_per_atom": -1.373, "structure_is_from": "the Materials Project"}, {"formula": "Fe2O3", "space_group": "R-3c", "share_of_atoms": 0.5, "formation_energy_eV_per_atom": -1.703, "structure_is_from": "the Materials Project"}], "energy_above_that_mixture_meV_per_atom": 14}, "measured": ["Measured on BiFeO3 (R3c): density 8.38 g/cm³ (bulk).", "Measured on BiFeO3 (R3c): density 8.31 g/cm³ (polycrystal, pycnometer).", "Measured on BiFeO3 (R3c): density 8.37 g/cm³.", "Measured on BiFeO3 (perovskite): saturation moment per atom 0.01 μB (in a saturating field, 5 K, weak ferromagnetism of canted antiferromagnet, epitaxial film, SQUID magnetometry).", "Measured on FeBiO3 (R3c): volume 12.40 Å³/atom (10 K, diffraction).", "Measured on FeBiO3 (R3c): volume 12.36 Å³/atom (296 K, diffraction)."], "structure": {"cell": {"a": 9.579, "b": 5.626, "c": 9.733, "beta": 108.57}, "sites": [["Bi", "8f", 0.1338, 0.1976, 0.6324], ["Fe", "4c", 0.25, 0.25, 0], ["Fe", "4e", 0, 0.2482, 0.25], ["O", "8f", 0.0857, 0.1904, 0.0866], ["O", "8f", 0.1457, 0.0303, 0.8408], ["O", "8f", 0.154, 0.4668, 0.3671]], "relaxed_in": "r²SCAN+U (U = 2.5 eV on Fe)", "before_relaxation": {"source": "a calculated one from the Alexandria database", "space_group": "C2/c", "cell": {"a": 9.701, "b": 5.678, "c": 9.846, "beta": 109.01}, "sites": [["Bi", "8f", 0.1344, 0.2012, 0.631], ["Fe", "4c", 0.25, 0.25, 0], ["Fe", "4e", 0, 0.2447, 0.25], ["O", "8f", 0.0831, 0.1914, 0.0834], ["O", "8f", 0.1485, 0.0277, 0.8398], ["O", "8f", 0.1539, 0.4677, 0.3664]]}}, "notes_on_the_results": {"notes": ["Through its 7 O, Bi shares a face with 1 Fe, edges with 4 Bi and 4 Fe, and corners with 2 Bi and 3 Fe. Through its 6 O, Fe1 shares edges with 6 Bi, and corners with 2 Bi and 6 Fe (Fe–O–Fe 149 to 160°). Through its 6 O, Fe2 shares faces with 2 Bi, edges with 2 Bi, and corners with 4 Bi and 6 Fe (Fe–O–Fe 149 to 160°).", "Another structure of this formula, a measured one (COD 2102909) in space group R3c, lies 11 meV per atom below the crystal. That structure has a formation energy of −1.534 eV per atom and 12.5 Å³ per atom, and is listed with 10 atoms in its primitive cell. On its own mesh of k-points, that structure's gap is 2.6 eV in r²SCAN+U (a full calculation may find another magnetic order, and a gap that differs by about 1 eV).", "Its opposed Fe moments are equal, as in an antiferromagnet, and it counts as ferrimagnetic only because no symmetry relates their sites.", "Occupations of the d shells' natural orbitals, out of 1 for each spin, with U = 2.5 eV on Fe: Fe1, majority 1.00 × 3, 0.99 × 2 and minority 0.28, 0.26, 0.10 × 2, 0.08; Fe2, majority 1.00 × 3, 0.99 × 2 and minority 0.27, 0.26, 0.11, 0.09 × 2.", "The band gap runs from the top of the valence bands at a point near k = (0.17, 0.3, −0.46) in the spin of the positive moments to the bottom of the conduction bands at the zone-boundary point k = (0.5, 0.5, −0.5) in the other. The least direct gap within one spin lies at the zone-boundary point k = (0.5, 0.5, −0.5). Here k is in the reciprocal axes of the conventional cell."]}, "run_times": {"relaxation_and_ground_state": ["The learned potential PET-OMat, first guess at the structure, which DFT may not use (20 atoms): 12 s on 4 vCPUs (AMD EPYC).", "r²SCAN+U single point, 6 runs (20 atoms, 32 k-points): from 8 s (light settings) to 46 s (spin-polarised) on 4 vCPUs (AMD EPYC), summing to 1.9 min.", "r²SCAN+U single point, 10 runs (spin-polarised): from 8 s (20 atoms, 32 k-points, light settings) to 26 s (20 atoms, 192 k-points) on 16 vCPUs (AMD EPYC), summing to 2.3 min.", "r²SCAN+U relaxation, 2 runs (20 atoms, 32 k-points, spin-polarised): 15 s (6 steps) and 16 s (7 steps) on 16 vCPUs (AMD EPYC).", "r²SCAN+U single point with band energies, 4 runs (20 atoms, spin-polarised): from 11 s (24 k-points, bands at 14 k-points) to 32 s (192 k-points, bands at 88 k-points) on 16 vCPUs (AMD EPYC), summing to 90 s.", "r²SCAN+U+SOC single point with band energies, 2 runs (20 atoms, 24 k-points): 27 s (bands at 14 k-points) and 42 s (with a search for the band edges over many further k-points) on 16 vCPUs (AMD EPYC).", "Together these used 96 vCPU-minutes."]}}